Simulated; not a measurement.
{"formula": "Al2(SO4)(OH)3Cl·6H2O", "space_group": "C2/c", "property": "Seebeck coefficient against doping and temperature", "of": {"carriers": "electrons"}, "method": {"name": "Boltzmann equation at a constant relaxation time, on r²SCAN's bands with spin–orbit coupling and without rVV10", "program": "The DFT code and BoltzTraP2 26.3.1", "known_error": "In our only tests with gaps over 1 eV in r²SCAN, on three oxides and TiCoSb, whose gaps reach 2.2 eV, it fell short of all 14 measured coefficients, typically by a third."}, "notes": ["BoltzTraP2 interpolated the bands from 86 k-points that symmetry leaves distinct, and misses further points near the edges by about 1 meV.", "Each mass is that of one parabolic band with as many electrons and the same conductivity or Seebeck coefficient.", "The values without an axis are for grains of all orientations side by side. In so low a symmetry the axes are the conductivity's principal ones, which are found anew at each doping and temperature.", "While one sign of carrier conducts, the coefficient depends on how the relaxation time changes with energy, and not on its length. The second set of values has scattering in proportion to the density of states, which in doped crystals missed measurements by more, nearly always falling short, and sometimes had the wrong sign.", "The highest power factor is sought among the dopings of 10¹⁷ to 10²¹ per cm³ that give the coefficient the carriers' own sign, and leave the Fermi level within 0.5 eV of the gap.", "Doping only moves the Fermi level in the static crystal's bands, which is crude at 10²¹ per cm³. Phonon drag and polarons are left out, and whether the crystal can be so doped or so heated isn't calculated.", "The remaining notes are on the crystal's structure and ground state.", "The gap in r²SCAN+rVV10 is typically 20 to 30% too narrow, by our tests."], "caution": "Some of these results are doubtful; see the notes after them.", "values": {"net_doping_per_cm3": [1e+18, 1e+19, 1e+20, 1e+21], "seebeck_coefficient_microvolt_per_K": {"300 K": [-404, -214, -68, null], "600 K": [-495, -299, -126, null], "900 K": [-549, -352, -168, null]}, "seebeck_coefficient_with_scattering_by_density_of_states_microvolt_per_K": {"300 K": [-356, -171, -44, null], "600 K": [-446, -252, -89, null], "900 K": [-499, -304, -127, null]}, "seebeck_coefficient_by_axis_microvolt_per_K": {"best conducting": {"300 K": [-404, -213, -68, null], "600 K": [-495, -299, -127, null], "900 K": [-551, -354, -171, null]}, "second": {"300 K": [-405, -214, -69, null], "600 K": [-495, -299, -124, null], "900 K": [-548, -351, -166, null]}, "third": {"300 K": [-404, -214, -68, null], "600 K": [-494, -299, -125, null], "900 K": [-548, -352, -168, null]}}, "conductivity_over_relaxation_time_1e18_per_ohm_m_s": {"300 K": [0.055, 0.55, 5.3, null], "600 K": [0.054, 0.54, 5.3, null], "900 K": [0.053, 0.53, 5.2, null]}, "conductivity_over_relaxation_time_by_axis_1e18_per_ohm_m_s": {"best conducting": {"300 K": [0.057, 0.56, 5.4, null], "600 K": [0.055, 0.55, 5.3, null], "900 K": [0.054, 0.54, 5.3, null]}, "second": {"300 K": [0.055, 0.55, 5.4, null], "600 K": [0.054, 0.54, 5.3, null], "900 K": [0.053, 0.53, 5.2, null]}, "third": {"300 K": [0.055, 0.54, 5.2, null], "600 K": [0.053, 0.53, 5.2, null], "900 K": [0.052, 0.52, 5.1, null]}}, "fermi_level_above_the_conduction_band_bottom_eV": {"300 K": [-0.06, 0.01, 0.15, null], "600 K": [-0.17, -0.04, 0.13, null], "900 K": [-0.3, -0.12, 0.11, null]}, "conductivity_mass_in_electron_masses": {"300 K": [0.51, 0.51, 0.53, null], "600 K": [0.52, 0.52, 0.54, null], "900 K": [0.53, 0.53, 0.54, null]}, "seebeck_mass_in_electron_masses": {"300 K": [0.5, 0.5, 0.51, null], "600 K": [0.5, 0.51, 0.51, null], "900 K": [0.51, 0.51, 0.52, null]}, "highest_power_factor_over_relaxation_time_1e10_W_per_m_K2_s": {"300 K": 2.9, "600 K": 8.3, "900 K": 15}, "doping_at_that_power_factor_per_cm3": {"300 K": 3e+19, "600 K": 1e+20, "900 K": 2e+20}, "seebeck_coefficient_at_that_power_factor_microvolt_per_K": {"300 K": -130, "600 K": -126, "900 K": -127}, "gap_of_these_bands_eV": 6.3}, "structure": {"cell": {"a": 11.848, "b": 15.985, "c": 7.348, "beta": 125.54}, "sites": [["Al", "8f", 0.1809, 0.1712, 0.3979], ["H", "4e", 0, 0.0706, 0.25], ["H", "8f", 0.0716, 0.2987, 0.4485], ["H", "8f", 0.109, 0.1534, 0.0022], ["H", "8f", 0.1149, 0.2505, 0.0426], ["H", "8f", 0.1485, 0.1034, 0.6905], ["H", "8f", 0.1912, 0.3709, 0.1854], ["H", "8f", 0.2045, 0.435, 0.7093], ["H", "8f", 0.2055, 0.4726, 0.5112], ["S", "4e", 0, 0.6021, 0.25], ["Cl", "4e", 0, 0.9315, 0.25], ["O", "4e", 0, 0.1316, 0.25], ["O", "8f", 0.0349, 0.3449, 0.9424], ["O", "8f", 0.1208, 0.4507, 0.8172], ["O", "8f", 0.1426, 0.28, 0.432], ["O", "8f", 0.1573, 0.1971, 0.1182], ["O", "8f", 0.218, 0.1239, 0.6693], ["O", "8f", 0.252, 0.4318, 0.6342]], "relaxed_in": "r²SCAN+rVV10", "starting_structure": "a calculated one from the Materials Project"}, "ground_state": {"method": "r²SCAN+rVV10", "program": "dft", "energy_above_hull_meV_per_atom": 0, "magnetic_order": "none"}, "notes_on_the_results": {"notes": ["The bands have a gap of 6.30 eV, against a gap of 6.30 eV without spin–orbit coupling. Without spin–orbit coupling the ground state has a narrower gap, of 6.19 eV, but these bands' own was kept.", "Within 0.3 eV of their bottom, the conduction bands have minima at Γ (one valley).", "A null Seebeck coefficient at one doping is where the Fermi level would lie over 0.5 eV beyond the gap, which wasn't calculated."]}, "run_times": {"this_property": ["r²SCAN single point, 2 runs (64 atoms): 10 s (3×3×3 k-mesh) and 28 s (75 k-points) on 16 vCPUs (AMD EPYC).", "r²SCAN single point with band energies, 2 runs (64 atoms, 3×3×3 k-mesh): 10 s (bands at 5 k-points) and 21 s (bands at 34 k-points) on 16 vCPUs (AMD EPYC).", "r²SCAN+SOC single point with band energies, 3 runs (64 atoms, 3×3×3 k-mesh): from 39 s (bands at 26 k-points) to 2.3 min (bands at 74 k-points) on 16 vCPUs (Intel Xeon), summing to 4.0 min.", "BoltzTraP2, band interpolation and Boltzmann transport (64 atoms, 22 bands, 86 irreducible k-points): 4 s on 4 vCPUs (AMD EPYC).", "BoltzTraP2, band interpolation and search for valleys (64 atoms, 22 bands, 86 irreducible k-points): 2 s on 4 vCPUs (AMD EPYC).", "Together these used 83 vCPU-minutes."]}}